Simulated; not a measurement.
{"formula": "Ba2AlCrTe5", "space_group": "Cmc2_1", "property": "band gap", "method": {"name": "HSE06, without phonons or spin–orbit coupling, but for the values that name the coupling", "program": "dft", "known_error": "In our tests on 44 magnetic insulators of 3d metals, HSE06 missed the measured gap, mostly an edge of absorption, by 0.7 eV on average, and was usually too wide."}, "notes": ["Whether the gap is direct is judged in the zone of the magnetic cell, which is twice as large as the crystal's primitive cell and folds its bands.", "HSE06 can open a false gap in a magnetic chalcogenide, pnictide or intermetallic compound of V, Cr, Fe, Co or Ni that is really a metal, or make a real gap far too wide: in one of our tests three times the measured one.", "That is with the moments along c, and is only an estimate, since a magnet's band edges may be other states in the two methods.", "The remaining notes are on the crystal's structure and ground state.", "r²SCAN+rVV10 can choose the wrong magnetic order, or give one to a crystal that really has none."], "caution": "The crystal's structure or ground state is in some doubt; see the notes after the results.", "structure": {"cell": {"a": 4.355, "b": 20.108, "c": 13.718}, "sites": [["Ba", "4a", 0, 0.1204, 0], ["Ba", "4a", 0, 0.1308, 0.3752], ["Al", "4a", 0, 0.4325, 0.2508], ["Cr", "4a", 0, 0.2059, 0.6625], ["Te", "4a", 0, 0.0595, 0.6389], ["Te", "4a", 0, 0.2885, 0.0334], ["Te", "4a", 0, 0.3057, 0.3002], ["Te", "4a", 0, 0.3426, 0.6842], ["Te", "4a", 0, 0.4996, 0.4086]], "relaxed_in": "r²SCAN+rVV10", "starting_structure": "a calculated one from the Alexandria database"}, "values": {"band_gap_eV": 0.75, "gap_type": "indirect", "least_direct_gap_eV": 1.12, "band_gap_with_spin_orbit_eV": 0.57}, "ground_state": {"method": "r²SCAN+rVV10", "program": "dft", "energy_above_hull_meV_per_atom": 55, "band_gap_eV": 0.48, "band_gap_with_spin_orbit_eV": 0.3, "magnetic_order": "antiferromagnetic", "kind_of_order_is_decided_in_this_method": false}, "notes_on_the_results": {"notes": ["The gap with spin–orbit coupling is HSE06's, less the 0.18 eV that the coupling takes from the gap in r²SCAN+rVV10 on this structure.", "The remaining notes are on the crystal's structure and ground state.", "The magnetic order is undecided, since the lowest states are too close to rank with confidence.", "The ground state's band edges weren't searched for again with spin–orbit coupling, so its gap with that may be too wide."]}, "run_times": {"this_property": ["HSE06 single point with band energies, 2 runs (36 atoms, 4 k-points, bands at 8 k-points, spin-polarised): 2.5 to 6.5 min each on 32 vCPUs.", "PBEsol+U single point, 6 runs (36 atoms, 4 k-points, spin-polarised): 29 to 39 s each on 4 vCPUs (AMD EPYC), summing to 3.4 min.", "PBEsol+U search for the lowest filling of the orbitals (36 atoms, 4 k-points, spin-polarised, light settings): 1.9 min on 4 vCPUs (AMD EPYC).", "Together these used 5.2 vCPU-hours."]}}